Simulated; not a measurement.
{"formula": "SrTm2S4", "space_group": "Pnma", "property": "Bader charges", "method": {"name": "r²SCAN, with Bader's analysis of the density", "program": "our DFT code", "known_error": "In our tests on ten compounds of lanthanides with 4f in the core, our DFT code's charge on the lanthanide was 0.03 to 0.08 e higher than VASP's, and no other element's differed by more."}, "notes": ["A Bader charge is not an oxidation state: in a salt it's usually smaller, and in an alloy it also counts how the atoms share the space.", "Our own script averages the atoms' charges, and gives any maximum of the density on a bond between two like atoms of a non-metal or metalloid to those atoms.", "The remaining notes are on the crystal's structure and ground state.", "Tm is calculated as trivalent, with its 4f electrons held in the core, so their moment and levels are left out. Its PAW file is pslibrary's, regenerated with an added f projector that was set by agreement with VASP.", "Tm's empty 4f level may really lie below the conduction band, and narrow the gap.", "The gap in r²SCAN is usually too narrow, unless a real 4f level lies inside it."], "values": {"mean_charges_e": {"Sr": 1.56, "Tm": 1.99, "S": -1.39}, "mean_basin_volumes_Å3": {"Sr": 18.7, "Tm": 14.4, "S": 29.7}}, "structure": {"cell": {"a": 11.948, "b": 3.932, "c": 14.167}, "sites": [["Sr", "4c", 0.2409, 0.25, 0.163], ["Tm", "4c", 0.0639, 0.25, 0.3894], ["Tm", "4c", 0.082, 0.25, 0.9001], ["S", "4c", 0.0869, 0.25, 0.5769], ["S", "4c", 0.2944, 0.25, 0.8302], ["S", "4c", 0.373, 0.25, 0.5276], ["S", "4c", 0.4745, 0.25, 0.2841]], "relaxed_in": "r²SCAN", "starting_structure": "a calculated one from the Materials Project"}, "ground_state": {"method": "r²SCAN", "program": "our DFT code", "energy_above_hull_meV_per_atom": 0, "magnetic_order_without_4f_moments": "none"}, "run_times": {"this_property": ["Our DFT code, r²SCAN single point with Bader charges (28 atoms, 56 k-points): 18 s on 16 vCPUs (AMD EPYC)."]}}